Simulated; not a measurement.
{"formula": "Ba4BiP2", "space_group": "I-42d", "property": "Bader charges", "method": {"name": "r²SCAN+rVV10, with Bader's analysis of the density", "program": "our DFT code", "known_error": "In our tests on over 100 crystals, our DFT code's and VASP's mean charges of an element differed by 0.01 e in the median, and by about 0.3 e at most, in perchlorates, where our DFT code's match a calculation with all the electrons."}, "notes": ["A Bader charge is not an oxidation state: in a salt it's usually smaller, and in an alloy it also counts how the atoms share the space.", "Our own script averages the atoms' charges, and gives any maximum of the density on a bond between two like atoms of a non-metal or metalloid to those atoms.", "Electrons between the atoms, as in an electride, count as an atom's unless the density has a maximum there.", "The values leave out spin–orbit coupling."], "caution": "The crystal's structure or ground state is in some doubt; see the notes after the results.", "values": {"mean_charges_e": {"Ba": 1.26, "Bi": -1.52, "P": -1.76}, "mean_basin_volumes_Å3": {"Ba": 29.2, "Bi": 51.8, "P": 41.5}}, "structure": {"cell": {"a": 10.041, "c": 9.992}, "sites": [["Ba", "16e", 0.0742, 0.1718, 0.3162], ["Bi", "4a", 0, 0, 0], ["P", "8d", 0.3754, 0.25, 0.125]], "relaxed_in": "r²SCAN+rVV10", "starting_structure": "a calculated one from the Alexandria database"}, "ground_state": {"method": "r²SCAN+rVV10", "program": "our DFT code", "energy_above_hull_meV_per_atom": 89, "magnetic_order": "ferromagnetic", "kind_of_order_is_decided_in_this_method": false}, "notes_on_the_results": {"notes": ["The remaining notes are on the crystal's structure and ground state.", "The magnetic order is undecided, since the lowest states are too close to rank with confidence. DFT often gives a metal weak moments that the real one lacks, so this one's may not be real.", "The moments vanish in a run with spin–orbit coupling, so the magnetic order that is given may exist only without it."]}, "run_times": {"this_property": ["Our DFT code, r²SCAN+rVV10 single point with Bader charges (14 atoms, 192 k-points, spin-polarised): 2.0 min on 16 vCPUs (Intel Xeon)."]}}